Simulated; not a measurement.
{"formula": "In4Se3", "space_group": "Pnnm", "property": "point defect", "of": {"defect": "Sb on Se's site", "site": ["Se", "4g", 0.3484, 0.0957, 0]}, "method": {"name": "HSE06 supercell at one k-point, with the atoms held where r²SCAN+rVV10 left them after a search in PBEsol, and corrected for its size", "program": "VASP 6.6.1, with our DFT code for the band gap and the permittivities, and pydefect 0.10.1 for the correction", "known_error": "Only two deep acceptors' levels were checked, which were 0.06 and 0.13 eV deeper than measured."}, "notes": ["Only the nearest neighbours are listed, so longer bonds may be left out."], "caution": "Some of these results are doubtful; see the notes after them.", "structure": {"cell": {"a": 12.369, "b": 15.302, "c": 4.099}, "sites": [["In", "4g", 0.0251, 0.1865, 0], ["In", "4g", 0.1048, 0.4253, 0], ["In", "4g", 0.1434, 0.0327, 0], ["In", "4g", 0.1607, 0.7099, 0], ["Se", "4g", 0.3432, 0.4241, 0], ["Se", "4g", 0.3484, 0.0957, 0], ["Se", "4g", 0.3609, 0.7704, 0]], "relaxed_in": "r²SCAN+rVV10", "starting_structure": "a calculated one from the Materials Project"}, "values": {"host_band_gap_eV": 0.6, "stable_charges": null, "transition_levels": [{"charges": "+1/-1", "above_valence_band_eV": null, "below_conduction_band_eV": null}]}, "ground_state": {"method": "r²SCAN+rVV10", "program": "our DFT code", "energy_above_hull_meV_per_atom": 9, "magnetic_order": "none"}, "notes_on_the_results": {"notes": ["Charges from +1 to −1 were calculated, in a supercell of 84 atoms whose images lie 12.3 Å apart. There, at one mean-value k-point, away from Γ, VASP relaxed twelve defect structures with PBEsol, and then, with r²SCAN+rVV10, the best at each charge that the defect held. A relaxation stops, often at its first step in the second functional, once it is predicted to gain under 4 meV more in the first or 8 meV in the second, and that gain is counted. One that runs out of steps may have up to 50 meV left. The size correction (after Kumagai and Oba) uses a static permittivity of 22 to 31 by axis, from our DFT code's perturbation theory with r²SCAN. That functional gives this crystal a direct gap of only 0.44 eV, so the permittivity is a rough one, from a coarse k-mesh that avoids the points of high symmetry. Of three sites it is on the one that is lowest at a charge of −1, by 0.09 and 0.20 eV in PBEsol. Its other charges were started only there, and on another site its levels may differ.", "VASP then ran HSE06 on three of the defect's structures and on the perfect cell, with the atoms held. Those are the states that were stable in r²SCAN or might become so, and the hybrid hasn't tested any other charge. The valence-band top is the perfect cell's highest level, moved by r²SCAN's step from its k-point to the true top, and the gap of 0.6 eV is HSE06's by our DFT code.", "A carrier is widely spread in the hybrid. In so small a cell its exchange with itself and the size correction then make its level too deep, so that isn't settled.", "As the Fermi level rises through the gap, the defect's charge seems to go from +1 to −1. (+1/−1) isn't settled, and came out 0.08 eV above the valence-band top and 0.52 eV below the conduction-band bottom. It takes more than one electron at once, but there the charge 0 lies 0.05 eV higher, so near that a negative U isn't shown.", "Counting from the valence-band top, the study from r²SCAN+rVV10's energies, in the same gap, has (0/−1) shallow, under 0.01 eV from the valence-band top by a hydrogen-like model.", "At a charge of −1, it has 5 In at 2.82 to 3.24 Å, where Se had 5 In at 2.70 to 3.37 Å, and lies 0.4 Å off the site. At a charge of +1, it has 6 In at 2.85 to 3.46 Å, where Se had 4 In at 2.70 to 3.37 Å, and lies 0.6 Å off the site, and one In atom has moved 0.8 Å off its site.", "At a charge of +1 a carrier has a wide orbital, which in so small a cell gains up to 0.06 eV too much by exchange with itself, so it may be bound that much less.", "The remaining notes are on the crystal's structure and ground state.", "In r²SCAN+rVV10, a gap as narrow as this crystal's is often half the real one, or less."]}, "run_times": {"this_property": ["Our DFT code, r²SCAN single point (28 atoms, 12 k-points): 23 s on 4 vCPUs (AMD EPYC).", "Our DFT code, r²SCAN single point (28 atoms, 60 k-points): 19 s on 16 vCPUs (AMD EPYC).", "Our DFT code, r²SCAN single point with band energies, 4 runs (28 atoms, 32 k-points): from 16 s (bands at 7 k-points) to 42 s (bands at 70 k-points) on 16 vCPUs (AMD EPYC), summing to 95 s.", "Our DFT code, r²SCAN single point with band energies (28 atoms, 24 k-points, bands at 4 k-points): 49 s on 4 vCPUs (Intel Xeon Platinum 8488C).", "Our DFT code, HSE06 single point with band energies (28 atoms, 12 k-points, bands at 3 k-points): 3.5 min on 32 vCPUs (Intel Xeon).", "Our DFT code, r²SCAN DFPT permittivity and Born charges with their ground state (28 atoms, 12 k-points): 12 min on 16 vCPUs (AMD EPYC).", "Our DFT code, r²SCAN DFPT Γ-point phonons with their ground state (28 atoms, 12 k-points): 4.1 min on one H100 GPU.", "pydefect, finite-size charge corrections, 14 runs: 2 to 3 s each on 4 vCPUs, summing to 32 s.", "Its runs, timed or not, include those on the perfect crystal, and the semilocal search for the defect's structures."]}}